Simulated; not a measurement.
{"formula": "C6H10Cl2CuN14", "space_group": "P2_1/c", "property": "refractive index and optical absorption", "method": {"name": "r²SCAN+rVV10 by independent particles, moved to HSE06's gap, without excitons, local fields, phonons or spin–orbit coupling", "program": "dft", "known_error": "We have no test on magnets, and in our tests on 54 other crystals with direct gaps over 1.2 eV, it missed the refractive index measured below the gap by 3% on average."}, "notes": ["The onsets share the error of HSE06's gap. In our tests on 44 magnetic insulators of 3d metals, HSE06 missed the measured gap, mostly an edge of absorption, by 0.7 eV on average, and was usually too wide.", "Coordinates of k are in the reciprocal axes of the conventional cell.", "The remaining notes are on the crystal's structure and ground state.", "Without a U, the gap in r²SCAN+rVV10 of a compound with moments on an open d shell can be several times too narrow.", "r²SCAN+rVV10 can choose the wrong magnetic order, or give one to a crystal that really has none."], "caution": "Some of these results are doubtful; see the notes after them.", "values": {"refractive_index_at_long_wavelengths": 1.74, "electronic_permittivity": 3.04, "refractive_index_at_589_nm": 1.78, "refractive_index_at_589_nm_by_polarisation": {"at 20° from c": 1.65, "along b": 1.78, "at 21° from a": 1.91}, "birefringence_at_long_wavelengths": 0.255, "birefringence_at_589_nm": 0.26, "abbe_number": 23, "onset_of_direct_absorption_at_1_per_μm_eV": 3.45, "onset_above_band_gap_eV": 0.4, "onset_of_direct_absorption_at_10_per_μm_eV": 3.45, "direct_absorption_at_589_nm_per_μm": 0, "efficiency_of_an_ideal_solar_cell_0.5_μm_thick_by_direct_absorption_percent": 1.2}, "structure": {"cell": {"a": 15.369, "b": 6.661, "c": 6.896, "beta": 90.61}, "sites": [["Cu", "2a", 0, 0, 0], ["C", "4e", 0.1232, 0.1565, 0.501], ["C", "4e", 0.2505, 0.5725, 0.9453], ["C", "4e", 0.3378, 0.5642, 0.0502], ["N", "4e", 0.1118, 0.1474, 0.9888], ["N", "4e", 0.1892, 0.0656, 0.9403], ["N", "4e", 0.206, 0.1195, 0.4596], ["N", "4e", 0.2463, 0.2053, 0.9217], ["N", "4e", 0.3748, 0.7319, 0.5328], ["N", "4e", 0.4449, 0.7038, 0.6131], ["N", "4e", 0.4904, 0.1574, 0.8196], ["H", "4e", 0.076, 0.0439, 0.5393], ["H", "4e", 0.2076, 0.6851, 1.0075], ["H", "4e", 0.2587, 0.607, 0.7918], ["H", "4e", 0.33, 0.5242, 0.2026], ["H", "4e", 0.3808, 0.0459, 0.4828], ["Cl", "4e", 0.0585, 0.7185, 0.7244]], "relaxed_in": "r²SCAN+rVV10", "starting_structure": "a measured one from the Crystallography Open Database"}, "ground_state": {"method": "r²SCAN+rVV10", "program": "dft", "energy_above_hull_meV_per_atom": 397, "magnetic_order": "ferromagnetic", "kind_of_order_is_decided_in_this_method": false}, "notes_on_the_results": {"notes": ["Every transition is moved up by 1.86 eV, which makes the least direct gap 3.45 eV, as in HSE06. The band gap in HSE06 is 3.05 eV, and without a phonon or the flip of a spin nothing is absorbed between the two.", "The transition across r²SCAN+rVV10's least direct gap, at a point near k = (0.25, 0.29, −0.1), is weak: its Kane energy 2|p|²/m is 0.30 eV, as a mean over polarisations. No transition at that point up to 3.0 eV higher has a mean Kane energy of 1 eV. But absorption is strong just above that gap, so the transition across the least direct gap doesn't describe the edge.", "Some polarisation reaches 1 per μm at 3.45 eV, but from 5.13 to 5.33 eV none does, and only at 5.50 eV do they all. The first polarisation lies nearly perpendicular to the ab plane and the last at 40° from c, 50° apart. In between, the strongest absorption falls back to 0.08 per μm, at 5.17 eV.", "Up to 10 eV, the mean ε₂, smoothed by 0.1 eV, has 6 peaks, of which the lowest in energy and the most prominent are 1.1 at 3.5 eV, 0.73 at 4.8 eV, 6.4 at 7.8 eV and 2.2 at 9.1 eV.", "Sunlight (AM1.5G) offers 1.6 mA/cm² above the band gap of 3.05 eV, of which a film 500 nm thick on a mirror, with no reflection at its front, absorbs 0.5 by direct transitions. With only the radiative loss of a perfect absorber with that gap, a film's efficiency would be 1.2%. That is as uncertain as the absorption near the edge.", "The shift exceeds the gap that it corrects, so the strength of the absorption near the edge is uncertain. Where that absorption is strong, the index is uncertain too, even at long wavelengths. In a magnet one shift for all transitions is crude, and those within an ion's own shell, which colour many such crystals, are missing. Local fields would lower the index and the absorption most for light polarised perpendicular to its layers. In our tests on four layered semiconductors, that index less the one within the layers was 0.2 to 0.6 too high, so a large birefringence may be half the real one, and a small one many times too small or of the wrong sign.", "A weaker band lies below the main absorption, and the onset at 1 per μm may be either's.", "The remaining notes are on the crystal's structure and ground state.", "Its volume ends 6% smaller than in the measured structure from which it began. The calculation leaves out thermal and zero-point expansion.", "The magnetic order is undecided, since the lowest states are too close to rank with confidence."]}, "run_times": {"this_property": ["HSE06 single point with band energies (66 atoms, 12 k-points, bands at 8 k-points, spin-polarised): 90 s on 32 vCPUs (Intel Xeon).", "r²SCAN+rVV10 single point with independent-particle optics (66 atoms, 60 k-points, 30-point k-mesh for the optics, 304 bands, k·p interpolation between the k-points, spin-polarised): 3.8 min on 16 vCPUs (Intel Xeon).", "r²SCAN+rVV10 single point with independent-particle optics (66 atoms, 60 k-points, 1 k-point for the optics, 87 empty bands, spin-polarised): 4.4 min on 16 vCPUs (Intel Xeon).", "Together these used 3.0 vCPU-hours."]}}